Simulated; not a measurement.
{"series": "Ions by the loss of Br from SiBrX, in the gas", "what_changes": "the ligand X", "about": "These values are gathered from the members' own records, and the series may have further members that aren't given here. A pair of members is compared in the methods that have both. The methods disagree on it if two put it in opposite orders, each by more than any stated margin, and it's otherwise too close to tell if one is within that margin. Signs are counted likewise. A percentage is null where the mean size is within the margin. Agreement between methods doesn't show that they're right.", "quantities": [{"quantity": "the threshold at 0 K of dissociative attachment, with the electron on what is lost, in eV", "methods_and_checks": ["A threshold is the least energy that an electron has to bring for the parts at rest, with no barrier or resonance calculated, and a negative one means that the step gives out energy. Single points in PySCF, in a triple-zeta basis with diffuse functions (quadruple zeta for CCSD(T)), on ωB97X-D3(BJ) structures, with a shared spin–orbit shift and, unless the value is vertical, zero-point energy. A member may never have been made. Each ion has the lowest form that any start reached. Other isomers weren't searched for, and may lie lower. Thresholds of attachment aren't checked against measurements."], "members": [{"member": "e⁻ + SiHBr → SiH + Br⁻ (X = H)", "ωB97M-V": 0.52, "PBE0-D3(BJ)": 0.49, "r²SCAN-D4": 0.45, "B2GP-PLYP-D3(BJ)": 0.46, "CCSD(T)": 0.43}, {"member": "e⁻ + SiMeBr → SiMe + Br⁻ (X = Me)", "ωB97M-V": 0.63, "PBE0-D3(BJ)": 0.58, "r²SCAN-D4": 0.54, "B2GP-PLYP-D3(BJ)": 0.58, "CCSD(T)": 0.54}, {"member": "e⁻ + SiFBr → SiF + Br⁻ (X = F)", "ωB97M-V": 0.7, "PBE0-D3(BJ)": 0.65, "r²SCAN-D4": 0.65, "B2GP-PLYP-D3(BJ)": 0.63, "CCSD(T)": 0.61}, {"member": "e⁻ + SiClBr → SiCl + Br⁻ (X = Cl)", "ωB97M-V": 0.52, "PBE0-D3(BJ)": 0.47, "r²SCAN-D4": 0.45, "B2GP-PLYP-D3(BJ)": 0.46, "CCSD(T)": 0.42}, {"member": "e⁻ + SiBr2 → SiBr + Br⁻ (X = Br)", "ωB97M-V": 0.47, "PBE0-D3(BJ)": 0.43, "r²SCAN-D4": 0.4, "B2GP-PLYP-D3(BJ)": 0.42, "CCSD(T)": 0.36}, {"member": "e⁻ + SiBrI → SiI + Br⁻ (X = I)", "ωB97M-V": 0.39, "PBE0-D3(BJ)": 0.35, "r²SCAN-D4": 0.31, "B2GP-PLYP-D3(BJ)": 0.34, "CCSD(T)": 0.27}, {"member": "e⁻ + SiBr(NMe2) → Si(NMe2) + Br⁻ (X = NMe2, dimethylamido)", "ωB97M-V": 0.6, "PBE0-D3(BJ)": 0.53, "r²SCAN-D4": 0.47, "B2GP-PLYP-D3(BJ)": 0.54, "CCSD(T)": 0.5}, {"member": "e⁻ + SiBr(OMe) → Si(OMe) + Br⁻ (X = OMe, methoxo)", "ωB97M-V": 0.74, "PBE0-D3(BJ)": 0.68, "r²SCAN-D4": 0.65, "B2GP-PLYP-D3(BJ)": 0.68, "CCSD(T)": 0.64}], "agreement": {"margin": 0.05, "all methods": {"on_each_member's_sign": {"agree": 8, "disagree": 0}, "on_each_pair's_order": {"agree": 20, "disagree": 0, "too_close_to_tell": 8}}, "PBE0-D3(BJ) against ωB97M-V": {"on_each_member's_sign": {"agree": 8, "disagree": 0}, "on_each_pair's_order": {"agree": 22, "disagree": 0, "too_close_to_tell": 6}, "mean_difference": -0.0487, "mean_absolute_difference_as_percent_of_the_mean_size": 8.5, "mean_absolute_difference_in_changes_between_members_as_percent_of_their_mean_size": 10.2}, "r²SCAN-D4 against ωB97M-V": {"on_each_member's_sign": {"agree": 8, "disagree": 0}, "on_each_pair's_order": {"agree": 21, "disagree": 0, "too_close_to_tell": 7}, "mean_difference": -0.0812, "mean_absolute_difference_as_percent_of_the_mean_size": 14.2, "mean_absolute_difference_in_changes_between_members_as_percent_of_their_mean_size": 18.2}, "B2GP-PLYP-D3(BJ) against ωB97M-V": {"on_each_member's_sign": {"agree": 8, "disagree": 0}, "on_each_pair's_order": {"agree": 22, "disagree": 0, "too_close_to_tell": 6}, "mean_difference": -0.0575, "mean_absolute_difference_as_percent_of_the_mean_size": 10.1, "mean_absolute_difference_in_changes_between_members_as_percent_of_their_mean_size": 5.5}, "CCSD(T) against ωB97M-V": {"on_each_member's_sign": {"agree": 8, "disagree": 0}, "on_each_pair's_order": {"agree": 23, "disagree": 0, "too_close_to_tell": 5}, "mean_difference": -0.1, "mean_absolute_difference_as_percent_of_the_mean_size": 17.5, "mean_absolute_difference_in_changes_between_members_as_percent_of_their_mean_size": 8.5}}}, {"quantity": "the threshold at 0 K of dissociative ionisation, in eV", "methods_and_checks": ["A threshold is the least energy that an electron has to bring for the parts at rest, with no barrier or resonance calculated, and a negative one means that the step gives out energy. Single points in PySCF, in a triple-zeta basis with diffuse functions (quadruple zeta for CCSD(T)), on ωB97X-D3(BJ) structures, with a shared spin–orbit shift and, unless the value is vertical, zero-point energy. A member may never have been made. Each ion has the lowest form that any start reached. Other isomers weren't searched for, and may lie lower. The check that follows covers only the members that are marked as within it. On 16 measured thresholds of dissociative ionisation (of halomethanes, three hydrides and three carbonyls), ωB97M-V is off by a mean of 0.25 eV (2.1%), which passes the limit of 3% that was set beforehand, as do its trends."], "members": [{"member": "e⁻ + SiHBr → SiH⁺ + Br + 2 e⁻ (X = H)", "ωB97M-V": 11.48, "PBE0-D3(BJ)": 11.83, "r²SCAN-D4": 11.98, "B2GP-PLYP-D3(BJ)": 11.56, "CCSD(T)": 11.61}, {"member": "e⁻ + SiMeBr → SiMe⁺ + Br + 2 e⁻ (X = Me)", "ωB97M-V": 10.65, "PBE0-D3(BJ)": 10.94, "r²SCAN-D4": 11.03, "B2GP-PLYP-D3(BJ)": 10.76, "CCSD(T)": 10.82}, {"member": "e⁻ + SiFBr → SiF⁺ + Br + 2 e⁻ (X = F)", "ωB97M-V": 11.09, "PBE0-D3(BJ)": 11.44, "r²SCAN-D4": 11.54, "B2GP-PLYP-D3(BJ)": 11.2, "CCSD(T)": 11.23}, {"member": "e⁻ + SiClBr → SiCl⁺ + Br + 2 e⁻ (X = Cl)", "ωB97M-V": 10.87, "PBE0-D3(BJ)": 11.18, "r²SCAN-D4": 11.26, "B2GP-PLYP-D3(BJ)": 10.97, "CCSD(T)": 10.98}, {"member": "e⁻ + SiBr2 → SiBr⁺ + Br + 2 e⁻ (X = Br)", "ωB97M-V": 10.8, "PBE0-D3(BJ)": 11.08, "r²SCAN-D4": 11.15, "B2GP-PLYP-D3(BJ)": 10.88, "CCSD(T)": 10.89}, {"member": "e⁻ + SiBrI → SiI⁺ + Br + 2 e⁻ (X = I)", "ωB97M-V": 10.7, "PBE0-D3(BJ)": 10.94, "r²SCAN-D4": 10.99, "B2GP-PLYP-D3(BJ)": 10.73, "CCSD(T)": 10.71}, {"member": "e⁻ + SiBr(NMe2) → Si(NMe2)⁺ + Br + 2 e⁻ (X = NMe2, dimethylamido)", "ωB97M-V": 10.06, "PBE0-D3(BJ)": 10.32, "r²SCAN-D4": 10.38, "B2GP-PLYP-D3(BJ)": 10.12, "CCSD(T)": 10.16}, {"member": "e⁻ + SiBr(OMe) → Si(OMe)⁺ + Br + 2 e⁻ (X = OMe, methoxo)", "ωB97M-V": 10.0, "PBE0-D3(BJ)": 10.29, "r²SCAN-D4": 10.35, "B2GP-PLYP-D3(BJ)": 10.06, "CCSD(T)": 10.11}], "agreement": {"margin": 0.05, "all methods": {"on_each_member's_sign": {"agree": 8, "disagree": 0}, "on_each_pair's_order": {"agree": 26, "disagree": 0, "too_close_to_tell": 2}}, "PBE0-D3(BJ) against ωB97M-V": {"on_each_member's_sign": {"agree": 8, "disagree": 0}, "on_each_pair's_order": {"agree": 26, "disagree": 0, "too_close_to_tell": 2}, "mean_difference": 0.296, "mean_absolute_difference_as_percent_of_the_mean_size": 2.8, "mean_absolute_difference_in_changes_between_members_as_percent_of_their_mean_size": 8.1}, "r²SCAN-D4 against ωB97M-V": {"on_each_member's_sign": {"agree": 8, "disagree": 0}, "on_each_pair's_order": {"agree": 26, "disagree": 0, "too_close_to_tell": 2}, "mean_difference": 0.379, "mean_absolute_difference_as_percent_of_the_mean_size": 3.5, "mean_absolute_difference_in_changes_between_members_as_percent_of_their_mean_size": 14.0}, "B2GP-PLYP-D3(BJ) against ωB97M-V": {"on_each_member's_sign": {"agree": 8, "disagree": 0}, "on_each_pair's_order": {"agree": 27, "disagree": 0, "too_close_to_tell": 1}, "mean_difference": 0.0788, "mean_absolute_difference_as_percent_of_the_mean_size": 0.7, "mean_absolute_difference_in_changes_between_members_as_percent_of_their_mean_size": 5.7}, "CCSD(T) against ωB97M-V": {"on_each_member's_sign": {"agree": 8, "disagree": 0}, "on_each_pair's_order": {"agree": 26, "disagree": 0, "too_close_to_tell": 2}, "mean_difference": 0.108, "mean_absolute_difference_as_percent_of_the_mean_size": 1.0, "mean_absolute_difference_in_changes_between_members_as_percent_of_their_mean_size": 9.0}}}, {"quantity": "the threshold at 0 K of dissociative attachment, with the electron on what remains, in eV", "methods_and_checks": ["A threshold is the least energy that an electron has to bring for the parts at rest, with no barrier or resonance calculated, and a negative one means that the step gives out energy. Single points in PySCF, in a triple-zeta basis with diffuse functions (quadruple zeta for CCSD(T)), on ωB97X-D3(BJ) structures, with a shared spin–orbit shift and, unless the value is vertical, zero-point energy. A member may never have been made. Each ion has the lowest form that any start reached. Other isomers weren't searched for, and may lie lower. Thresholds of attachment aren't checked against measurements."], "members": [{"member": "e⁻ + SiHBr → SiH⁻ + Br (X = H)", "ωB97M-V": 2.62, "PBE0-D3(BJ)": 2.4, "r²SCAN-D4": 2.32, "B2GP-PLYP-D3(BJ)": 2.55, "CCSD(T)": 2.45}, {"member": "e⁻ + SiMeBr → SiMe⁻ + Br (X = Me)", "ωB97M-V": 3.16, "PBE0-D3(BJ)": 2.94, "r²SCAN-D4": 2.86, "B2GP-PLYP-D3(BJ)": 3.06, "CCSD(T)": 2.97}, {"member": "e⁻ + SiFBr → SiF⁻ + Br (X = F)", "ωB97M-V": 3.19, "PBE0-D3(BJ)": 2.96, "r²SCAN-D4": 2.95, "B2GP-PLYP-D3(BJ)": 3.1, "CCSD(T)": 3.04}, {"member": "e⁻ + SiClBr → SiCl⁻ + Br (X = Cl)", "ωB97M-V": 2.64, "PBE0-D3(BJ)": 2.43, "r²SCAN-D4": 2.41, "B2GP-PLYP-D3(BJ)": 2.53, "CCSD(T)": 2.46}, {"member": "e⁻ + SiBr2 → SiBr⁻ + Br (X = Br)", "ωB97M-V": 2.46, "PBE0-D3(BJ)": 2.27, "r²SCAN-D4": 2.25, "B2GP-PLYP-D3(BJ)": 2.36, "CCSD(T)": 2.27}, {"member": "e⁻ + SiBrI → SiI⁻ + Br (X = I)", "ωB97M-V": 2.2, "PBE0-D3(BJ)": 2.04, "r²SCAN-D4": 2.01, "B2GP-PLYP-D3(BJ)": 2.13, "CCSD(T)": 2.02}, {"member": "e⁻ + SiBr(NMe2) → Si(NMe2)⁻ + Br (X = NMe2, dimethylamido)", "note": "The singlet of Si(NMe2)⁻ lies too close to its triplet to be sure of its spin.", "ωB97M-V": 3.77, "PBE0-D3(BJ)": 3.56, "r²SCAN-D4": 3.51, "B2GP-PLYP-D3(BJ)": 3.7, "CCSD(T)": 3.62}, {"member": "e⁻ + SiBr(OMe) → Si(OMe)⁻ + Br (X = OMe, methoxo)", "ωB97M-V": 3.61, "PBE0-D3(BJ)": 3.37, "r²SCAN-D4": 3.34, "B2GP-PLYP-D3(BJ)": 3.53, "CCSD(T)": 3.44}], "agreement": {"margin": 0.05, "all methods": {"on_each_member's_sign": {"agree": 8, "disagree": 0}, "on_each_pair's_order": {"agree": 26, "disagree": 0, "too_close_to_tell": 2}}, "PBE0-D3(BJ) against ωB97M-V": {"on_each_member's_sign": {"agree": 8, "disagree": 0}, "on_each_pair's_order": {"agree": 26, "disagree": 0, "too_close_to_tell": 2}, "mean_difference": -0.21, "mean_absolute_difference_as_percent_of_the_mean_size": 7.1, "mean_absolute_difference_in_changes_between_members_as_percent_of_their_mean_size": 4.2}, "r²SCAN-D4 against ωB97M-V": {"on_each_member's_sign": {"agree": 8, "disagree": 0}, "on_each_pair's_order": {"agree": 26, "disagree": 0, "too_close_to_tell": 2}, "mean_difference": -0.25, "mean_absolute_difference_as_percent_of_the_mean_size": 8.5, "mean_absolute_difference_in_changes_between_members_as_percent_of_their_mean_size": 7.2}, "B2GP-PLYP-D3(BJ) against ωB97M-V": {"on_each_member's_sign": {"agree": 8, "disagree": 0}, "on_each_pair's_order": {"agree": 26, "disagree": 0, "too_close_to_tell": 2}, "mean_difference": -0.0863, "mean_absolute_difference_as_percent_of_the_mean_size": 2.9, "mean_absolute_difference_in_changes_between_members_as_percent_of_their_mean_size": 2.8}, "CCSD(T) against ωB97M-V": {"on_each_member's_sign": {"agree": 8, "disagree": 0}, "on_each_pair's_order": {"agree": 26, "disagree": 0, "too_close_to_tell": 2}, "mean_difference": -0.172, "mean_absolute_difference_as_percent_of_the_mean_size": 5.8, "mean_absolute_difference_in_changes_between_members_as_percent_of_their_mean_size": 2.7}}}]}